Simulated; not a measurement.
{"formula": "K3GaSb2", "space_group": "Ibam", "property": "effective masses", "method": {"name": "r²SCAN+rVV10 without spin–orbit coupling or phonons, as the bare bands' conductivity masses, averaged over each edge's carriers at 300 K", "program": "The DFT code and BoltzTraP2 26.3.1", "known_error": "In our tests against HSE06 with spin–orbit coupling, r²SCAN's mean masses were 8% off for the electrons of 12 semiconductors and 13% off for the holes of nine, which were mostly too light."}, "notes": ["A carrier's mass is the harmonic mean over directions.", "The distance to the next band is the least at one k-point, among the states within 0.1 eV of the edge.", "Spin–orbit coupling on its heavy atoms can change the masses markedly.", "Coordinates of k are in the reciprocal axes of the conventional cell.", "The remaining notes are on the crystal's structure and ground state.", "Without spin–orbit coupling, a narrow gap in r²SCAN+rVV10 of a compound of Sb, Te, Hg or Tl can be too wide as well as too narrow."], "values": {"electron_mass_mₑ": 0.65, "electron_masses_by_direction_mₑ": {"along a": 0.54, "along c": 0.72, "along b": 0.73}, "electron_density_of_states_mass_mₑ": 0.99, "effective_density_of_conduction_states_at_300_K_per_cm3": 2.5e+19, "conduction_bottom_at": "near k = (0, 1, 0.27)", "distance_to_the_next_conduction_band_eV": 0.58, "hole_mass_mₑ": 1.7, "hole_masses_by_direction_mₑ": {"along b": 1.1, "along c": 1.9, "along a": 3.4}, "hole_density_of_states_mass_mₑ": 3.6, "effective_density_of_valence_states_at_300_K_per_cm3": 1.7e+20, "valence_top_at": "near k = (0, 0, 0.25)", "distance_to_the_next_valence_band_eV": 0.0}, "structure": {"cell": {"a": 8.517, "b": 14.477, "c": 7.229}, "sites": [["K", "4a", 0, 0, 0.25], ["K", "8j", 0.1906, 0.3259, 0], ["Ga", "4b", 0.5, 0, 0.25], ["Sb", "8j", 0.1854, 0.5921, 0]], "relaxed_in": "r²SCAN+rVV10", "starting_structure": "a calculated one from the Open Quantum Materials Database"}, "ground_state": {"method": "r²SCAN+rVV10", "program": "dft", "energy_above_hull_meV_per_atom": 14, "magnetic_order": "none"}, "run_times": {"this_property": ["r²SCAN+rVV10 single point with band energies, 6 runs (12 atoms, 72 k-points): from 7 s (bands at 30 k-points) to 24 s (bands at 320 k-points) on 16 vCPUs (AMD EPYC), summing to 94 s.", "r²SCAN+rVV10 single point with band energies (12 atoms, 72 k-points, bands at 2 k-points): 29 s on 4 vCPUs (Intel Xeon).", "BoltzTraP2, band interpolation and Boltzmann transport (12 atoms, 6 bands, 686 irreducible k-points): 12 s on 4 vCPUs (Intel Xeon).", "Together these used 28 vCPU-minutes."]}}